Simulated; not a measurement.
{"formula": "ZrMo2", "space_group": "Fd-3m", "property": "the elastic constants, and the bulk, shear and Young's moduli", "method": {"name": "small strains, starting from the crystal as relaxed in PBEsol", "program": "our DFT code", "run_in": "PBEsol", "as_run": ["Our DFT code strained the relaxed crystal, in PBEsol."], "in_general": "The cell is strained slightly along each independent direction, its atoms are relaxed, and the elastic constants are read from the stresses, in the ground state's own method and magnetic order. The moduli are Hill's means for a dense polycrystal at 0 K. They say how a perfect crystal gives at first, and nothing of when it yields or breaks. Our DFT code, VASP or ABINIT gives the forces and stresses, and our own scripts fit the constants to them. Outside our DFT code they also relax the atoms, and they correct VASP's stress for its cutoff."}, "notes": ["Our DFT code strained the relaxed crystal, in PBEsol."], "structure": {"origin_choice": 2, "cell": {"a": 7.534}, "sites": [["Zr", "8a", 0.125, 0.125, 0.125], ["Mo", "16d", 0.5, 0.5, 0.5]], "relaxed_in": "PBEsol", "starting_structure": "a measured one from the Crystallography Open Database"}, "values": {"bulk_modulus_in_GPa": 202, "shear_modulus_in_GPa": 60, "Young's_modulus_in_GPa": 164}, "notes_on_the_results": {"notes": ["Elastic constants in GPa (atoms relaxed under strains of about 2%): C₁₁ = 271, C₁₂ = 168, C₄₄ = 66.2.", "A polycrystal, by Hill's mean: bulk modulus 202 GPa, shear modulus 60.0 GPa, Young's modulus 164 GPa, Poisson's ratio 0.37."]}, "run_times": {"this_calculation": ["Our DFT code, PBEsol relaxation in a fixed cell for the elastic constants, 2 runs (6 atoms, 13×13×13 k-mesh, 3 steps): 9 to 11 s each on 16 vCPUs (AMD EPYC)."]}}